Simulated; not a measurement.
{"material": "amorphous Zr₀.₇B₀.₃O₁.₃₅N₀.₃₄ on 4H-SiC", "family": "amorphous insulators on GaN and silicon carbide", "design": {"channel": "4H-SiC", "host": "Zr", "guest": "B", "share": 0.3, "nitrogen": 0.2}, "what": "one cell of amorphous Zr₀.₇B₀.₃O₁.₃₅N₀.₃₄", "formula": "Zr28B12N14O53", "method": "Quenched from the melt with the learned potential PET-MAD, which also gave the vibrations, and relaxed with its cell in r²SCAN (our DFT code). The gap with vibrations is from one snapshot, so its difference from the gap at rest is noisy. A gap is at Γ. It passes over one filled level for every 20 anions, and up to as many empty ones that are spread over fewer than ten atoms. The optical permittivity is from r²SCAN in VASP.", "check_against_measurements": {"summary": "Barriers for holes were compared with 18 photoemission values from three groups, mostly of simple oxides on GaN. A change of insulator within one group's values was 0.63 eV off, against 1.03 eV for predicting no change, but among the metal oxides alone it was hardly better than predicting no change. Barriers for electrons failed the same check (1.6 eV off, no better than no change), and oxynitrides, the interface's own dipole and the other properties are unchecked.", "properties": {"barrier for holes": {"bar": "missed, with an error in a change of 0.63 eV, where 0.5 was allowed and predicting no change gives 1.03", "least_change_taken_as_resolved": "0.65 eV"}}, "failed": {"barrier for electrons": "an error in a change of 1.63 eV, against a bar of 0.50 and 1.60 for predicting no change"}}, "known_limit": "Against 12 measured cases on GaN and SiC, ten of this method's conduction edges were within about 0.8 eV, as often high as low. MgO's was about 3 eV too low, and that of an oxide of Al and Ti 1.5 eV too high. So a change in the barrier for electrons between insulators was no better than predicting none.", "caveats": ["By our own rule, a cell is partly crystallised if its cations' strongest Bragg peak is over half a perfect crystal's. Glassy ones have 0.15 to 0.4 of it, and some lie between.", "The hybrid's gaps of these glasses can miss those of real films by about 2 eV either way. Silica's is 9.9 eV against a measured 8.9 (Afanas'ev and Stesmans, 2000), and MgO's barriers on GaN are 2.3 eV for holes and 0.1 for electrons, against a measured 1.2 and 2.8 (Supardan and colleagues, 2019)."], "quench_ps": 14.1, "partly_crystallised": false, "density_g_cm3": 4.482, "optical_permittivity_zz": 4.338, "gap_ev": {"r2scan": 3.406, "hse06": 4.306, "dielectric_dependent_pbe0": 4.896, "dielectric_dependent_pbe0_with_vibrations": 4.603}, "cations": {"B": {"anions_around": 2.917, "median_bond_angstrom": 1.385}, "Zr": {"anions_around": 6.429, "median_bond_angstrom": 2.154}}, "largest_force_left_ev_angstrom": 0.025, "structure_from_learned_potential": {"lattice_angstrom": [[11.167, 0.0, 0.0], [0.0, 11.167, 0.0], [0.0, 0.0, 11.167]], "sites_fractional": [["O", 0.0425, 0.4339, 0.4561], ["O", 0.7865, 0.3473, 0.4948], ["O", 0.5029, 0.3458, 0.1106], ["O", 0.7082, 0.2717, 0.9788], ["N", 0.5224, 0.8321, 0.8389], ["O", 0.2905, 0.5537, 0.4942], ["B", 0.1323, 0.267, 0.1531], ["Zr", 0.402, 0.7528, 0.9487], ["Zr", 0.529, 0.2022, 0.9759], ["B", 0.1855, 0.6911, 0.2145], ["B", 0.2062, 0.7376, 0.8005], ["B", 0.3988, 0.5997, 0.2125], ["Zr", 0.5766, 0.488, 0.026], ["N", 0.3007, 0.2934, 0.5178], ["O", 0.1451, 0.6362, 0.1138], ["O", 0.7153, 0.8867, 0.7057], ["Zr", 0.0401, 0.9201, 0.1676], ["O", 0.9434, 0.0645, 0.1526], ["O", 0.1666, 0.9873, 0.285], ["Zr", 0.6792, 0.7456, 0.8828], ["O", 0.9584, 0.9148, 0.5912], ["O", 0.0017, 0.1887, 0.3849], ["Zr", 0.124, 0.5502, 0.5528], ["B", 0.1358, 0.5673, 0.0151], ["O", 0.3755, 0.4629, 0.7134], ["O", 0.7941, 0.2495, 0.2708], ["N", 0.2077, 0.2542, 0.7974], ["O", 0.7755, 0.0982, 0.4903], ["N", 0.5802, 0.5551, 0.5538], ["Zr", 0.7739, 0.5152, 0.5563], ["Zr", 0.5978, 0.9494, 0.1107], ["Zr", 0.8696, 0.531, 0.8404], ["O", 0.5291, 0.6098, 0.8917], ["Zr", 0.6108, 0.7525, 0.5947], ["O", 0.932, 0.5589, 0.6577], ["N", 0.026, 0.8436, 0.9934], ["N", 0.9375, 0.9035, 0.3424], ["O", 0.6872, 0.1446, 0.7148], ["Zr", 0.1197, 0.3758, 0.8946], ["O", 0.2974, 0.8325, 0.4253], ["O", 0.4228, 0.8854, 0.0676], ["N", 0.9167, 0.1085, 0.78], ["Zr", 0.1981, 0.1698, 0.4166], ["Zr", 0.9421, 0.7478, 0.6541], ["O", 0.5216, 0.0902, 0.5601], ["O", 0.592, 0.1352, 0.1506], ["Zr", 0.4266, 0.435, 0.4887], ["O", 0.4369, 0.6024, 0.0982], ["B", 0.7293, 0.5465, 0.2744], ["O", 0.7263, 0.9545, 0.25], ["O", 0.6991, 0.6388, 0.7248], ["B", 0.0174, 0.0561, 0.8152], ["O", 0.4729, 0.8689, 0.6137], ["O", 0.0468, 0.3467, 0.1931], ["Zr", 0.9375, 0.3535, 0.3365], ["N", 0.415, 0.1242, 0.8134], ["O", 0.1434, 0.2483, 0.0285], ["O", 0.6072, 0.0382, 0.9374], ["O", 0.4735, 0.7278, 0.3956], ["N", 0.7442, 0.4099, 0.7322], ["O", 0.6876, 0.8068, 0.049], ["Zr", 0.622, 0.2898, 0.2337], ["N", 0.3058, 0.6742, 0.2628], ["O", 0.7379, 0.5607, 0.9573], ["O", 0.5235, 0.3336, 0.6312], ["O", 0.302, 0.652, 0.7811], ["O", 0.1651, 0.031, 0.5201], ["Zr", 0.4623, 0.9587, 0.4486], ["Zr", 0.8222, 0.0197, 0.6442], ["Zr", 0.3541, 0.2618, 0.6907], ["Zr", 0.572, 0.4889, 0.743], ["N", 0.2327, 0.8131, 0.8979], ["O", 0.3721, 0.1362, 0.0569], ["B", 0.9528, 0.7869, 0.922], ["Zr", 0.7933, 0.2553, 0.8296], ["O", 0.1095, 0.7339, 0.7289], ["B", 0.3498, 0.7409, 0.3664], ["O", 0.827, 0.519, 0.343], ["B", 0.2821, 0.5356, 0.744], ["O", 0.1091, 0.7663, 0.2689], ["O", 0.2284, 0.4958, 0.9781], ["O", 0.1675, 0.4933, 0.7273], ["B", 0.5455, 0.6418, 0.3379], ["Zr", 0.2505, 0.1206, 0.916], ["O", 0.4727, 0.5411, 0.301], ["Zr", 0.6492, 0.2304, 0.5437], ["O", 0.3571, 0.0892, 0.3669], ["N", 0.8793, 0.7374, 0.842], ["O", 0.1921, 0.9723, 0.0542], ["O", 0.4834, 0.9425, 0.2654], ["O", 0.6871, 0.4678, 0.1884], ["O", 0.9406, 0.3606, 0.8641], ["O", 0.059, 0.7119, 0.5064], ["Zr", 0.539, 0.9979, 0.7559], ["O", 0.2085, 0.2086, 0.2281], ["O", 0.5245, 0.3738, 0.8857], ["O", 0.5501, 0.3066, 0.3972], ["Zr", 0.8634, 0.0783, 0.3087], ["Zr", 0.1034, 0.8835, 0.438], ["B", 0.1426, 0.902, 0.9447], ["N", 0.1155, 0.0019, 0.8527], ["N", 0.6644, 0.6571, 0.3018], ["O", 0.0305, 0.554, 0.9493], ["Zr", 0.3268, 0.0235, 0.1926], ["O", 0.6447, 0.8776, 0.4608], ["O", 0.7974, 0.7131, 0.5233], ["Zr", 0.7721, 0.8121, 0.3547]]}, "structure_after_r2scan": {"lattice_angstrom": [[11.028, -0.128, 0.133], [-0.128, 11.26, -0.11], [0.133, -0.11, 11.127]], "sites_fractional": [["O", 0.0368, 0.4498, 0.46], ["O", 0.7912, 0.3484, 0.4974], ["O", 0.5018, 0.3421, 0.1125], ["O", 0.7106, 0.2639, 0.9784], ["N", 0.5328, 0.8208, 0.8194], ["O", 0.2904, 0.5607, 0.5073], ["B", 0.1367, 0.271, 0.1548], ["Zr", 0.4015, 0.7521, 0.9374], ["Zr", 0.5288, 0.2003, 0.9762], ["B", 0.1828, 0.6912, 0.2195], ["B", 0.2049, 0.7336, 0.7904], ["B", 0.3929, 0.5988, 0.2191], ["Zr", 0.5693, 0.489, 0.0311], ["N", 0.301, 0.2946, 0.5144], ["O", 0.146, 0.6353, 0.1169], ["O", 0.7409, 0.8757, 0.6993], ["Zr", 0.0434, 0.9195, 0.1687], ["O", 0.9518, 0.0639, 0.1501], ["O", 0.1705, 0.9882, 0.2848], ["Zr", 0.6842, 0.7385, 0.8848], ["O", 0.9692, 0.9178, 0.5941], ["O", 0.0021, 0.1943, 0.3872], ["Zr", 0.1179, 0.5663, 0.5622], ["B", 0.1355, 0.5669, 0.0163], ["O", 0.3757, 0.4575, 0.7118], ["O", 0.7965, 0.2508, 0.2679], ["N", 0.2133, 0.2501, 0.7964], ["O", 0.7711, 0.1008, 0.4841], ["N", 0.5795, 0.555, 0.5583], ["Zr", 0.7732, 0.5208, 0.5512], ["Zr", 0.5994, 0.9496, 0.1098], ["Zr", 0.8725, 0.5271, 0.8381], ["O", 0.5254, 0.6081, 0.8944], ["Zr", 0.6036, 0.7554, 0.6074], ["O", 0.9275, 0.566, 0.657], ["N", 0.0292, 0.8383, 0.997], ["N", 0.9348, 0.911, 0.345], ["O", 0.6886, 0.1379, 0.7102], ["Zr", 0.1242, 0.3751, 0.8902], ["O", 0.2953, 0.8341, 0.4305], ["O", 0.4255, 0.8841, 0.0584], ["N", 0.9218, 0.1092, 0.7705], ["Zr", 0.2004, 0.1714, 0.4133], ["Zr", 0.9242, 0.7557, 0.6545], ["O", 0.5044, 0.0992, 0.5675], ["O", 0.5868, 0.1324, 0.1522], ["Zr", 0.4222, 0.4407, 0.4952], ["O", 0.4321, 0.6019, 0.1043], ["B", 0.7256, 0.547, 0.2753], ["O", 0.7255, 0.9576, 0.2496], ["O", 0.7041, 0.6351, 0.7237], ["B", 0.0185, 0.054, 0.8113], ["O", 0.467, 0.8768, 0.6155], ["O", 0.0544, 0.352, 0.1985], ["Zr", 0.9401, 0.3576, 0.3423], ["N", 0.4154, 0.1203, 0.8171], ["O", 0.1462, 0.2533, 0.029], ["O", 0.6053, 0.035, 0.9345], ["O", 0.4711, 0.7272, 0.4027], ["N", 0.7456, 0.4058, 0.7335], ["O", 0.6891, 0.8072, 0.0482], ["Zr", 0.6238, 0.2898, 0.2321], ["N", 0.2998, 0.6714, 0.2725], ["O", 0.7335, 0.5573, 0.9542], ["O", 0.5249, 0.3321, 0.634], ["O", 0.3032, 0.6493, 0.7721], ["O", 0.1735, 0.0354, 0.5199], ["Zr", 0.4574, 0.961, 0.4504], ["Zr", 0.8275, 0.0219, 0.6333], ["Zr", 0.36, 0.2457, 0.6806], ["Zr", 0.5738, 0.4848, 0.7476], ["N", 0.2327, 0.8121, 0.8874], ["O", 0.3706, 0.1367, 0.0568], ["B", 0.9555, 0.7803, 0.9262], ["Zr", 0.7961, 0.2521, 0.826], ["O", 0.1094, 0.7232, 0.7178], ["B", 0.3463, 0.7393, 0.3747], ["O", 0.8191, 0.5161, 0.3463], ["B", 0.2823, 0.5312, 0.74], ["O", 0.106, 0.7696, 0.2704], ["O", 0.2308, 0.5008, 0.9726], ["O", 0.165, 0.4884, 0.7284], ["B", 0.5424, 0.6421, 0.3417], ["Zr", 0.2464, 0.1222, 0.9195], ["O", 0.4679, 0.5409, 0.3056], ["Zr", 0.6514, 0.2336, 0.5408], ["O", 0.3643, 0.0923, 0.3611], ["N", 0.8823, 0.7305, 0.8457], ["O", 0.1961, 0.9699, 0.05], ["O", 0.4817, 0.9333, 0.2645], ["O", 0.6851, 0.4695, 0.1864], ["O", 0.9434, 0.3588, 0.86], ["O", 0.0489, 0.7184, 0.5045], ["Zr", 0.5377, 0.0016, 0.7546], ["O", 0.2102, 0.2106, 0.2269], ["O", 0.5252, 0.372, 0.8897], ["O", 0.5567, 0.3086, 0.3985], ["Zr", 0.8642, 0.0828, 0.3038], ["Zr", 0.1009, 0.8864, 0.4416], ["B", 0.1443, 0.8997, 0.9412], ["N", 0.1127, 0.9987, 0.8532], ["N", 0.6634, 0.6575, 0.3036], ["O", 0.0284, 0.551, 0.955], ["Zr", 0.3319, 0.0217, 0.1903], ["O", 0.6424, 0.8829, 0.4697], ["O", 0.7923, 0.7152, 0.5205], ["Zr", 0.7654, 0.8183, 0.3557]]}, "run_times": ["r²SCAN and HSE06 on the channel's crystal in our DFT code (8 atoms): 8 s on 16 vCPUs (Intel Xeon).", "melt, quench and vibrations of the glass with PET-MAD, 6 runs (107 atoms): 848 to 1,834 s each on 4 vCPUs (AMD EPYC, Intel Xeon).", "r²SCAN relaxation of the glass in our DFT code, 6 runs (107 atoms): 286 to 743 s each on 16 vCPUs (Intel Xeon).", "levels of the glass in our DFT code, once with HSE06 and twice with dielectric-dependent PBE0, 6 runs (107 atoms): 267 to 460 s each on 16 vCPUs (Intel Xeon).", "melt and quench of the insulator on the channel with PET-MAD, 10 runs (286 atoms): 586 to 2,228 s each on 16 vCPUs (AMD EPYC, Intel Xeon).", "r²SCAN relaxation of the stack in our DFT code, 10 runs (382 atoms): 258 to 573 s each on 16 vCPUs (Intel Xeon)."]}